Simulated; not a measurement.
{"material": "amorphous SiO₂/largely crystalline HfO₂ with an oxide layer of 75% Na and 25% Ga", "family": "dipole layers between amorphous silica and largely crystalline hafnia", "design": {"dopant": "Ga", "codopant": "Na", "share": 75}, "added_cations_1e14_per_cm2": {"Ga": 1.81, "Na": 5.44}, "method": "Learned potentials made this structure. NEP89 quenched the two films, and PET-MAD relaxed them, and then, with every mass set to 25 u, melted the middle of the stack at 5000 K, held it at 3200 K for 4.5 ps, cooled it to 1400 K in 9 ps and then to 100 K, and relaxed it. r²SCAN at 500 eV (PAW, Γ point, dipole correction) then relaxed it for up to 12 steps, towards 0.12 eV/Å. Atoms tagged 0 stayed where the potentials put them, and those tagged 2 moved as one body. The undoped stacks' and crystalline oxides' values were calculated beforehand in the DFT code, with the same PAW files. A threshold shift is the vacuum step of a blank, which is the same stack with a layer of HfO₂, less this stack's.", "check_against_measurements": "This method missed its check: for six elements, differences between mean shifts were 0.32 V off, where 0.25 was allowed and predicting no change gives 0.44. That supports a large change's direction, and not its size. The other quantities are unchecked. No measured shift was compared for Ga. No measured shift was compared for Na.", "limits": "There is no silicon channel, gate metal or fixed charge, and the layer was put at the interface by hand. The potentials have no explicit long-range electrostatics. PET-MAD's energies favour large dipoles more than r²SCAN's do, so it probably exaggerates differences between layers. The slab's free faces can set its gap. The melt's height is fixed by an assumed volume for each oxide, which the added thickness mostly repeats.", "note": "This is one small glass. Its step scatters from glass to glass by 0.6 to 1.2 V, depending on the layer, so only the mean of many is a prediction. A state's shares are as the DFT code divides it among the atoms, and another division would give other shares.", "zero_of_the_shifts": "The blank only adds HfO₂ to HfO₂, which should shift nothing, yet its vacuum step lies 0.26 ± 0.05 V from that of the stack with no layer, for an unknown cause. So the zero of these shifts is unsure by about that much, and those from the blank were mostly more negative than the measured ones.", "threshold_shift_of_all_cells_V": {"mean": -1.174, "standard_error": 0.081, "cells": 125, "mean_from_the_stack_with_no_layer": -0.91}, "r2SCAN": {"vacuum_step_hafnia_less_silica_eV": -0.452, "slab_gap_eV": 3.315, "highest_filled_state_shares": {"Si": 0.0, "O": 0.92, "Hf": 0.0, "Na": 0.03, "Ga": 0.04}, "lowest_empty_state_shares": {"Si": 0.17, "O": 0.67, "Hf": 0.06, "Na": 0.08, "Ga": 0.02}, "threshold_shift_V": -1.569, "largest_force_left_eV_per_angstrom": 0.256, "dopants": {"Ga": {"effective_coordination_number": 3.82, "oxygen_bond_angstrom": 1.847, "share_of_its_oxygens_on_Si": 0.38, "share_of_its_oxygens_on_Hf": 0.5}, "Na": {"effective_coordination_number": 3.68, "oxygen_bond_angstrom": 2.336, "share_of_its_oxygens_on_Si": 0.42, "share_of_its_oxygens_on_Hf": 0.68}}, "Si_O_Si_bridges": 44, "oxygens_on_one_Si": 8, "O_O_bonds": 0}, "structure_from_the_learned_potentials": {"cell_angstrom": [10.5, 10.5, 28.0], "elements": "Si O O Si O O Si O O O O O O O O O O O Si Si O Si O O O O Si Si O O Si O O Si Si O Si O Si Si O O O O Si Si O O O O O O O Si Si O O O Si Si Si O O Si O O O Si O O O Si O Hf Hf O Hf O O O Hf O O Hf O O O O O O Hf Hf Hf O O O O Hf O Hf Hf O O Hf Hf O O Hf O Hf Hf O Hf O Hf O Hf O O O O O Hf O O Hf O O O Hf O O O O O O O O O O O Hf O Hf O O Na Na O Na Ga O O Na O Na Ga Na", "tags": "11011001011100100110111101100100010001010000011110010010001101101000101011122212211221222112121122221112122112222112111122112212112121122122111211111111111111", "positions_angstrom": [[4.002, 9.886, 11.478], [3.507, 6.632, 9.804], [6.627, 9.704, 5.347], [9.236, 1.891, 11.725], [9.555, 6.034, 11.464], [6.718, 4.893, 7.54], [4.509, 2.993, 8.254], [5.874, 2.949, 9.121], [7.6, 8.615, 7.638], [0.054, 0.932, 12.175], [3.913, 5.972, 12.6], [6.765, 9.505, 10.217], [5.556, 5.339, 5.203], [1.045, 4.351, 5.864], [4.056, 9.883, 9.86], [8.348, 3.036, 8.204], [1.243, 9.675, 5.477], [7.647, 4.586, 10.134], [1.582, 4.736, 15.571], [0.204, 8.68, 6.254], [3.535, 8.369, 11.913], [7.024, 10.137, 11.727], [2.76, 0.296, 12.042], [1.668, 6.675, 11.745], [4.457, 6.346, 7.323], [7.899, 0.998, 11.508], [3.342, 6.792, 11.404], [7.862, 9.688, 6.423], [9.864, 2.401, 6.167], [0.95, 4.624, 10.289], [4.021, 10.445, 8.363], [7.293, 3.114, 5.755], [2.915, 6.08, 5.23], [0.684, 3.094, 9.797], [3.371, 5.82, 8.386], [4.822, 3.277, 6.674], [7.117, 3.914, 8.784], [9.163, 9.123, 9.8], [1.555, 5.878, 6.12], [7.947, 5.864, 11.08], [3.652, 4.265, 8.803], [3.831, 10.454, 5.243], [1.917, 5.953, 7.701], [3.85, 1.557, 8.452], [6.113, 4.17, 6.202], [1.375, 0.636, 11.243], [7.546, 7.08, 10.038], [1.143, 5.752, 14.374], [5.414, 10.318, 12.152], [1.891, 1.73, 6.096], [5.171, 9.845, 7.381], [1.721, 2.018, 10.449], [8.015, 0.734, 6.912], [0.844, 2.901, 6.6], [0.493, 6.093, 10.756], [9.223, 9.119, 5.745], [2.683, 10.059, 7.528], [0.941, 3.118, 8.214], [0.184, 8.81, 9.429], [7.723, 8.548, 9.324], [2.395, 0.167, 6.041], [2.183, 5.613, 16.853], [7.359, 5.592, 12.555], [8.362, 2.306, 6.733], [1.094, 9.856, 10.265], [4.749, 7.971, 5.324], [0.517, 7.113, 5.862], [4.431, 6.442, 5.709], [0.482, 7.237, 9.642], [0.293, 8.938, 7.861], [9.747, 2.568, 10.327], [5.069, 9.499, 5.782], [2.912, 3.833, 15.325], [6.085, 2.149, 18.589], [9.087, 0.196, 17.299], [3.672, 9.153, 20.977], [4.79, 7.405, 21.266], [6.154, 0.402, 22.739], [3.142, 7.782, 15.262], [3.671, 5.658, 20.978], [4.787, 0.404, 21.264], [8.497, 7.802, 15.29], [7.753, 9.259, 12.88], [7.453, 9.147, 22.367], [3.672, 2.156, 20.976], [10.257, 7.407, 19.142], [8.922, 5.651, 20.978], [6.199, 2.148, 20.78], [8.597, 0.398, 22.789], [10.166, 5.869, 17.083], [9.044, 7.514, 17.191], [2.204, 9.152, 22.371], [1.03, 5.669, 18.651], [3.348, 3.905, 22.79], [0.383, 3.762, 16.005], [4.721, 5.587, 17.191], [8.597, 3.896, 22.788], [4.787, 3.906, 21.264], [8.602, 7.399, 22.795], [7.45, 2.147, 22.364], [1.928, 7.46, 13.803], [7.665, 6.114, 17.599], [4.992, 2.381, 16.96], [2.202, 2.154, 22.366], [3.664, 7.501, 17.208], [0.906, 3.904, 22.74], [8.924, 9.147, 20.977], [1.165, 8.99, 18.685], [10.444, 9.083, 17.063], [10.041, 7.399, 21.269], [10.037, 3.899, 21.265], [0.953, 9.142, 20.787], [7.452, 5.648, 22.367], [0.032, 0.362, 19.038], [6.113, 9.274, 18.534], [3.354, 7.406, 22.797], [0.818, 2.348, 18.605], [8.06, 8.984, 18.2], [7.151, 0.71, 17.646], [9.605, 2.134, 17.365], [6.2, 9.145, 20.783], [6.16, 7.399, 22.74], [3.514, 3.707, 17.328], [2.169, 3.989, 18.875], [6.156, 3.902, 22.738], [2.202, 5.654, 22.37], [2.307, 1.968, 17.437], [0.949, 2.148, 20.782], [4.893, 3.84, 19.151], [8.975, 4.18, 17.028], [6.2, 5.649, 20.782], [2.326, 7.214, 18.821], [0.95, 5.648, 20.784], [10.134, 4.038, 19.079], [7.34, 3.701, 18.258], [3.348, 0.405, 22.788], [8.921, 2.146, 20.974], [5.31, 8.724, 16.822], [0.91, 7.398, 22.745], [0.906, 0.404, 22.739], [5.042, 0.385, 19.16], [6.101, 5.494, 18.61], [5.219, 7.424, 19.082], [10.038, 0.398, 21.265], [0.329, 8.547, 13.786], [2.781, 9.318, 17.679], [6.617, 1.667, 15.364], [9.343, 6.019, 14.021], [9.035, 2.995, 12.86], [3.734, 0.449, 16.678], [9.123, 9.19, 14.218], [8.983, 0.2, 15.291], [8.207, 4.238, 15.239], [4.235, 3.979, 13.517], [6.062, 2.879, 13.66], [10.209, 2.088, 14.677], [7.472, 3.884, 13.52], [6.204, 7.779, 14.708]]}, "structure_after_r2SCAN": {"cell_angstrom": [10.5, 10.5, 28.0], "elements": "Si O O Si O O Si O O O O O O O O O O O Si Si O Si O O O O Si Si O O Si O O Si Si O Si O Si Si O O O O Si Si O O O O O O O Si Si O O O Si Si Si O O Si O O O Si O O O Si O Hf Hf O Hf O O O Hf O O Hf O O O O O O Hf Hf Hf O O O O Hf O Hf Hf O O Hf Hf O O Hf O Hf Hf O Hf O Hf O Hf O O O O O Hf O O Hf O O O Hf O O O O O O O O O O O Hf O Hf O O Na Na O Na Ga O O Na O Na Ga Na", "tags": "11011001011100100110111101100100010001010000011110010010001101101000101011122212211221222112121122221112122112222112111122112212112121122122111211111111111111", "positions_angstrom": [[3.875, 9.908, 11.452], [3.493, 6.692, 9.749], [6.627, 9.704, 5.347], [9.13, 1.963, 11.651], [9.548, 6.1, 11.394], [6.718, 4.893, 7.54], [4.509, 2.993, 8.254], [5.873, 2.955, 9.123], [7.6, 8.615, 7.638], [-0.057, 1.028, 12.147], [4.331, 5.982, 12.312], [6.674, 9.63, 10.023], [5.556, 5.339, 5.203], [1.045, 4.351, 5.864], [3.937, 9.852, 9.84], [8.348, 3.036, 8.204], [1.243, 9.675, 5.477], [7.678, 4.637, 10.084], [1.221, 5.0, 15.232], [0.204, 8.68, 6.254], [3.39, 8.39, 11.901], [6.89, 10.243, 11.542], [2.639, 0.299, 12.056], [1.779, 6.528, 11.758], [4.457, 6.346, 7.323], [7.797, 1.088, 11.362], [3.425, 6.793, 11.367], [7.862, 9.688, 6.423], [9.864, 2.401, 6.167], [0.92, 4.669, 10.223], [4.021, 10.445, 8.363], [7.293, 3.114, 5.755], [2.915, 6.08, 5.23], [0.662, 3.132, 9.787], [3.371, 5.82, 8.386], [4.822, 3.277, 6.674], [7.117, 3.914, 8.784], [9.127, 9.142, 9.788], [1.555, 5.878, 6.12], [7.934, 5.934, 11.012], [3.652, 4.265, 8.803], [3.831, 10.454, 5.243], [1.917, 5.953, 7.701], [3.85, 1.557, 8.452], [6.113, 4.17, 6.202], [1.276, 0.716, 11.251], [7.481, 7.146, 10.006], [0.79, 6.102, 14.118], [5.3, 10.401, 12.023], [1.891, 1.73, 6.096], [5.171, 9.845, 7.381], [1.7, 2.101, 10.5], [8.015, 0.734, 6.912], [0.844, 2.901, 6.6], [0.523, 6.12, 10.759], [9.223, 9.119, 5.745], [2.683, 10.059, 7.528], [0.941, 3.118, 8.214], [0.157, 8.871, 9.434], [7.683, 8.598, 9.297], [2.395, 0.167, 6.041], [1.833, 5.817, 16.54], [7.289, 5.678, 12.45], [8.362, 2.306, 6.733], [1.015, 9.987, 10.22], [4.749, 7.971, 5.324], [0.517, 7.113, 5.862], [4.431, 6.442, 5.709], [0.576, 7.349, 9.741], [0.293, 8.938, 7.861], [9.716, 2.609, 10.27], [5.069, 9.499, 5.782], [2.544, 4.1, 14.925], [5.672, 2.37, 18.232], [8.692, 0.388, 16.991], [3.263, 9.371, 20.618], [4.381, 7.623, 20.907], [5.746, 0.62, 22.38], [2.814, 7.983, 14.967], [3.262, 5.877, 20.619], [4.378, 0.622, 20.904], [8.194, 7.883, 14.966], [7.603, 9.259, 12.574], [7.044, 9.366, 22.008], [3.263, 2.374, 20.617], [9.866, 7.615, 18.789], [8.514, 5.869, 20.619], [5.79, 2.366, 20.421], [8.188, 0.616, 22.43], [9.797, 6.067, 16.762], [8.654, 7.695, 16.891], [1.796, 9.37, 22.012], [0.667, 5.879, 18.311], [2.939, 4.124, 22.431], [0.015, 4.023, 15.64], [4.372, 5.802, 16.812], [8.188, 4.114, 22.429], [4.378, 4.125, 20.905], [8.193, 7.618, 22.436], [7.041, 2.365, 22.006], [1.595, 7.798, 13.539], [7.298, 6.289, 17.293], [4.613, 2.595, 16.576], [1.793, 2.372, 22.007], [3.322, 7.743, 16.916], [0.497, 4.122, 22.381], [8.515, 9.366, 20.618], [0.757, 9.195, 18.334], [10.038, 9.286, 16.713], [9.632, 7.618, 20.91], [9.628, 4.117, 20.906], [0.544, 9.361, 20.428], [7.044, 5.867, 22.008], [-0.36, 0.572, 18.682], [5.732, 9.526, 18.208], [2.945, 7.624, 22.438], [0.445, 2.551, 18.242], [7.664, 9.185, 17.857], [6.768, 0.92, 17.356], [9.246, 2.332, 16.994], [5.792, 9.364, 20.424], [5.751, 7.618, 22.381], [3.13, 3.919, 16.955], [1.789, 4.18, 18.518], [5.747, 4.121, 22.379], [1.793, 5.873, 22.011], [1.903, 2.188, 17.025], [0.54, 2.366, 20.423], [4.472, 4.055, 18.777], [8.594, 4.376, 16.767], [5.791, 5.868, 20.423], [1.945, 7.436, 18.495], [0.541, 5.866, 20.425], [9.756, 4.238, 18.725], [6.953, 3.904, 17.975], [2.939, 0.624, 22.43], [8.513, 2.365, 20.615], [4.877, 9.041, 16.536], [0.502, 7.617, 22.386], [0.498, 0.622, 22.38], [4.614, 0.625, 18.804], [5.706, 5.701, 18.259], [4.821, 7.636, 18.719], [9.629, 0.616, 20.906], [0.043, 8.901, 13.485], [2.34, 9.523, 17.3], [6.204, 1.548, 14.983], [9.077, 6.056, 13.921], [8.882, 3.08, 12.757], [3.388, 0.642, 16.422], [8.802, 9.322, 13.999], [8.545, 0.36, 14.995], [7.769, 4.421, 15.011], [3.996, 3.942, 13.206], [5.856, 2.855, 13.255], [10.061, 2.149, 14.565], [7.242, 3.889, 13.315], [5.965, 7.005, 13.857]]}, "run_times": ["melt and quench of 2 cells with the learned potential PET-MAD, 64 runs (158 atoms): 2,685 to 6,241 s each on 4 vCPUs (AMD EPYC, Intel Xeon).", "r²SCAN relaxation, 125 runs (158 atoms): 138 to 780 s each on 16 vCPUs (AMD EPYC, Intel Xeon).", "HSE06 single point, 4 runs (158 atoms): 514 to 1,085 s each on 16 vCPUs (AMD EPYC, Intel Xeon)."]}